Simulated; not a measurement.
{"formula": "Ba2Cu3O4F2", "space_group": "I4/mmm", "property": "relaxed structure and formation energy", "method": {"name": "r²SCAN", "program": "dft", "known_error": "On oxides and halides in our tests, it missed measured formation enthalpies by 0.07 eV per atom and volumes by 1% on average. Its competing phases and elements may have used one too. Put on one zero, their energies agreed within 0.13 meV per atom in nine of ten, but about one magnetic run in fifty ended in another state."}, "notes": ["A learned potential took the relaxation's first steps, and DFT finished it. No distortion of lower symmetry was looked for, except any that an order of spins or orbitals brings, so the crystal may be unstable against one.", "The hull is built from a list of measured and predicted phases of these elements, in the same method. Most of those were relaxed by a learned potential and then loosely by DFT, which in a few left the potential's cell as it was.", "In our tests the cohesive energies of 22 transition metals missed by 0.4 eV per atom on average, and a compound carries its elements' errors in proportion.", "A label such as Cu1 counts that element's sites, in the structure's order.", "The formation energy is relative to bcc Ba, fcc Cu, O₂ molecules and F₂ molecules.", "Our list of phases has no other structure of this formula, so none was compared.", "r²SCAN can choose the wrong magnetic order, or give one to a crystal that really has none."], "caution": "Some of these results are doubtful; see the notes after them.", "values": {"formation_energy_eV_per_atom": -2.06, "energy_above_hull_meV_per_atom": 39, "cohesive_energy_eV_per_atom": 4.69, "band_gap_eV": 0.21, "gap_is_direct": false, "least_direct_gap_eV": 1.15, "density_g_per_cm3": 5.84, "volume_Å3_per_atom": 14.67, "magnetic_order": "ferrimagnetic", "kind_of_order_is_decided_in_this_method": false, "net_moment_μB_per_formula_unit": 1.0, "dimensions_of_bonding": 3, "is_polar": false, "nearest_neighbours_Å": {"Cu–O": 1.91, "Cu–F": 2.71, "Ba–O": 2.77}, "neighbours": {"Ba": "4 O at 2.77 Å and 4 F at 2.83 Å", "Cu1": "4 O at 1.91 Å [CuO₄ square]", "Cu2": "4 O at 1.93 Å and 2 F at 2.71 Å [CuO₄ square]", "O": "3 Cu (1 at 1.91 and 2 at 1.93 Å) and 2 Ba at 2.77 Å", "F": "2 Cu at 2.71 Å and 4 Ba at 2.83 Å"}, "shortest_distances_of_other_pairs_Å": {"Cu–Cu": 2.73, "Ba–Cu": 3.36, "Ba–Ba": 3.93}, "lowest_mixture_of_other_formulas": [{"formula": "CuO", "space_group": "C2/c", "share_of_atoms": 0.364, "formation_energy_eV_per_atom": -0.771, "structure_is_from": "the Materials Project"}, {"formula": "BaCuO2", "space_group": "Cmcm", "share_of_atoms": 0.364, "formation_energy_eV_per_atom": -1.864, "structure_is_from": "the Materials Project"}, {"formula": "BaF2", "space_group": "Fm-3m", "share_of_atoms": 0.273, "formation_energy_eV_per_atom": -4.183, "structure_is_from": "the Materials Project"}], "energy_above_that_mixture_meV_per_atom": 39}, "structure": {"cell": {"a": 5.458, "c": 10.837}, "sites": [["Ba", "4e", 0, 0, 0.3186], ["Cu", "2a", 0, 0, 0], ["Cu", "4c", 0, 0.5, 0], ["O", "8h", 0.2477, 0.2477, 0], ["F", "4d", 0, 0.5, 0.25]], "relaxed_in": "r²SCAN", "before_relaxation": {"source": "a calculated one from the Open Quantum Materials Database", "space_group": "I4/mmm", "cell": {"a": 5.438, "c": 10.789}, "sites": [["Ba", "4e", 0, 0, 0.3153], ["Cu", "2a", 0, 0, 0], ["Cu", "4c", 0, 0.5, 0], ["O", "8h", 0.2458, 0.2458, 0], ["F", "4d", 0, 0.5, 0.25]]}}, "notes_on_the_results": {"notes": ["Through its 4 O and 4 F, Ba shares faces with 1 Ba and 4 Cu, edges with 4 Ba, and corners with 4 Ba and 8 Cu. Through its 4 O, Cu1 shares edges with 4 Cu, and corners with 8 Ba. Through its 4 O and 2 F, Cu2 shares faces with 4 Ba, edges with 2 Cu, and corners with 4 Ba and 6 Cu (Cu–O/F–Cu 179 to 180°).", "The magnetic order is undecided, since the lowest states are too close to rank with confidence.", "The band gap is indirect, from the zone-boundary point k = (0, 0, 1) to the zone-boundary point k = (0.5, 0.5, 0.5). Both edges of the gap belong to the majority spin. The least direct gap within one spin lies at the zone-boundary point k = (0.5, 0, 0.5). Here k is in the reciprocal axes of the conventional cell.", "Without a U, the gap in r²SCAN of a compound with moments on an open d shell can be several times too narrow."]}, "run_times": {"relaxation_and_ground_state": ["The learned potential PET-MAD, first guess at the structure, which DFT may not use (11 atoms): 14 s on 4 vCPUs (AMD EPYC).", "r²SCAN single point, 8 runs (11 atoms): from 10 s (200 k-points, light settings) to 31 s (256 k-points, spin-polarised) on 4 vCPUs (AMD EPYC), summing to 2.4 min.", "r²SCAN single point, 8 runs (spin-polarised): from 10 s (22 atoms, 100 k-points, light settings) to 26 s (22 atoms, 108 k-points, light settings) on 16 vCPUs (AMD EPYC), summing to 2.1 min.", "r²SCAN relaxation, 4 runs (spin-polarised, 6 steps): from 13 s (11 atoms, 147 k-points) to 22 s (22 atoms, 64 k-points) on 16 vCPUs (AMD EPYC), summing to 65 s.", "r²SCAN single point with band energies, 2 runs (11 atoms, 256 k-points, spin-polarised): 14 s (bands at 65 k-points) and 22 s (bands at 141 k-points) on 16 vCPUs (AMD EPYC).", "Together these used 72 vCPU-minutes."]}}